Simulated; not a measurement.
{"formula": "CsNaLiSb", "space_group": "P2_1/m", "property": "refractive index and optical absorption", "method": {"name": "r²SCAN+rVV10 by independent particles, moved to HSE06's gap, without excitons, local fields, phonons or spin–orbit coupling", "program": "dft", "known_error": "In our tests on 54 crystals with direct gaps over 1.2 eV, it missed the refractive index measured below the gap by 3% on average, while Abbe numbers were about a quarter too high, and absorption near the edge was often only half the measured."}, "notes": ["If p, d or f levels of Sb form a band edge, spin–orbit coupling mixes them, which can brighten a weak or forbidden transition, though not one that parity forbids, and can shrink the spread between polarisations.", "The onsets share the error of HSE06's gap. In our tests on 150 semiconductors to which it gave 1 to 4 eV, HSE06 missed the measured gap by 0.3 eV on average, and was up to about 1 eV too narrow in ionic ones.", "The remaining notes are on the crystal's structure and ground state.", "Without spin–orbit coupling, a narrow gap in r²SCAN+rVV10 of a compound of Sb, Te, Hg or Tl can be too wide as well as too narrow."], "caution": "Some of these results are doubtful; see the notes after them.", "structure": {"cell": {"a": 6.985, "b": 5.047, "c": 7.78, "beta": 93.23}, "sites": [["Cs", "2e", 0.1058, 0.25, 0.2255], ["Na", "2e", 0.6311, 0.25, 0.464], ["Li", "2e", 0.5772, 0.25, 0.0672], ["Sb", "2e", 0.3422, 0.25, 0.7636]], "relaxed_in": "r²SCAN+rVV10", "starting_structure": "a calculated one from the Open Quantum Materials Database"}, "values": {"refractive_index_at_long_wavelengths": 2.54, "electronic_permittivity": 6.44, "refractive_index_at_589_nm": 3.18, "refractive_index_at_589_nm_by_polarisation": {"along b": 3.01, "nearly perpendicular to the ab plane": 3.15, "at 6° from a": 3.38}, "birefringence_at_long_wavelengths": 0.082, "birefringence_at_589_nm": 0.366, "abbe_number": null, "onset_of_direct_absorption_at_1_per_μm_eV": 1.6, "onset_above_band_gap_eV": 0.38, "onset_of_direct_absorption_at_10_per_μm_eV": 2.2, "direct_absorption_at_589_nm_per_μm": 7.3, "efficiency_of_an_ideal_solar_cell_0.5_μm_thick_by_direct_absorption_percent": 24.8}, "ground_state": {"method": "r²SCAN+rVV10", "program": "dft", "energy_above_hull_meV_per_atom": 16, "magnetic_order": "none"}, "notes_on_the_results": {"notes": ["Every transition is moved up by 0.18 eV, which makes the least direct gap 1.22 eV, as in HSE06. That is also its band gap.", "The transition across r²SCAN+rVV10's least direct gap, at Γ, is weak: its Kane energy 2|p|²/m is 0.88 eV, as a mean over polarisations. The first transition at that point whose mean Kane energy is 1 eV or more lies 0.36 eV higher.", "Direct absorption that is under 1 per μm, but can still matter in a thick piece, begins at the least direct gap of 1.22 eV.", "Some polarisation reaches 1 per μm at 1.29 eV, and at 1.83 eV all of them do, a spread of 0.54 eV. The first polarisation lies along b and the last at 40° from a, 90° apart.", "Up to 8 eV, the mean ε₂, smoothed by 0.1 eV, has a peak of 9.5 at 3.3 eV.", "Light of 589 nm lies above the direct gap, so the index there is the real part of a complex one, which we haven't tested and which can change fast with the wavelength. The mean index rises by 0.2887 from 656 to 486 nm, for an Abbe number of 7.6, which doesn't count, since the crystal absorbs at or near those wavelengths.", "Sunlight (AM1.5G) offers 38.8 mA/cm² above the band gap of 1.22 eV, of which a film 500 nm thick on a mirror, with no reflection at its front, absorbs 29.2. With only the radiative loss of a perfect absorber with that gap, a film's efficiency would be 24.8%.", "Spin–orbit coupling, which is left out, narrows the least direct gap by 0.08 eV, and may move the onsets by as much."]}, "run_times": {"this_property": ["HSE06 single point (8 atoms, 64 k-points): 21 s on 16 vCPUs (Intel Xeon).", "r²SCAN+rVV10 single point with independent-particle optics (8 atoms, 72 k-points, 36-point k-mesh for the optics, 84 bands, k·p interpolation between the k-points): 44 s on 4 vCPUs (Intel Xeon).", "r²SCAN+rVV10 single point with independent-particle optics (8 atoms, 72 k-points, 1 k-point for the optics, 14 empty bands): 36 s on 4 vCPUs (Intel Xeon).", "Together these used 11 vCPU-minutes."]}}